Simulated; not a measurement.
{"formula": "Sn3GeSe4", "space_group": "Pm", "property": "effective masses", "method": {"name": "r²SCAN+rVV10 without spin–orbit coupling or phonons, as the bare bands' conductivity masses, averaged over each edge's carriers at 300 K", "program": "The DFT code and BoltzTraP2 26.3.1", "known_error": "In our tests against HSE06 with spin–orbit coupling, r²SCAN's mean masses were 8% off for the electrons of 12 semiconductors and 13% off for the holes of nine, which were mostly too light."}, "notes": ["The layers lie in the ab plane.", "A carrier's mass is the harmonic mean over directions.", "The distance to the next band is the least at one k-point, among the states within 0.1 eV of the edge.", "Spin–orbit coupling on its heavy atoms can change the masses markedly.", "Coordinates of k are in the reciprocal axes of the conventional cell."], "caution": "The crystal's structure or ground state is in some doubt; see the notes after the results.", "values": {"electron_mass_mₑ": 0.29, "electron_masses_by_direction_mₑ": {"at 10° from the normal to the bc plane": 0.21, "along b": 0.25, "at 10° from c": 0.52}, "electron_mass_within_layers_mₑ": 0.23, "electron_density_of_states_mass_mₑ": 0.51, "effective_density_of_conduction_states_at_300_K_per_cm3": 9.2e+18, "conduction_bottom_at": "near k = (0, 0.34, 0)", "distance_to_the_next_conduction_band_eV": 0.56, "hole_mass_mₑ": 0.36, "hole_masses_by_direction_mₑ": {"along b": 0.23, "at 10° from the normal to the bc plane": 0.3, "at 10° from c": 1.8}, "hole_mass_within_layers_mₑ": 0.26, "hole_density_of_states_mass_mₑ": 0.74, "effective_density_of_valence_states_at_300_K_per_cm3": 1.6e+19, "valence_top_at": "near k = (0.43, 0, 0.29)", "distance_to_the_next_valence_band_eV": 0.26}, "structure": {"cell": {"a": 4.579, "b": 4.039, "c": 11.367, "beta": 90.19}, "sites": [["Sn", "1a", 0, 0, 0], ["Sn", "1a", 0.2706, 0, 0.4906], ["Sn", "1b", 0.4959, 0.5, 0.7297], ["Ge", "1b", 0.7556, 0.5, 0.2351], ["Se", "1a", 0.3972, 0, 0.2528], ["Se", "1a", 0.8991, 0, 0.7574], ["Se", "1b", 0.4025, 0.5, 0.9668], ["Se", "1b", 0.8691, 0.5, 0.4547]], "relaxed_in": "r²SCAN+rVV10", "starting_structure": "a calculated one from the Open Quantum Materials Database"}, "ground_state": {"method": "r²SCAN+rVV10", "program": "dft", "energy_above_hull_meV_per_atom": 14, "magnetic_order": "none"}, "notes_on_the_results": {"notes": ["The remaining notes are on the crystal's structure and ground state.", "At its size, the gap in r²SCAN+rVV10 is typically 20 to 40% too narrow, by our tests, and can be under half the real one."]}, "run_times": {"this_property": ["r²SCAN+rVV10 single point with band energies, 5 runs (8 atoms, 100 k-points): from 11 s (bands at 75 k-points) to 24 s (bands at 282 k-points) on 16 vCPUs (AMD EPYC), summing to 95 s.", "r²SCAN+rVV10 single point with band energies, 2 runs (8 atoms, 100 k-points): 19 s (bands at 2 k-points) and 31 s (bands at 44 k-points) on 4 vCPUs (AMD EPYC).", "BoltzTraP2, band interpolation and Boltzmann transport (8 atoms, 4 bands, 613 irreducible k-points): 24 s on 4 vCPUs (Intel Xeon).", "Together these used 30 vCPU-minutes."]}}